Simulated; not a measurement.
{"formula": "CaZnP2O7", "space_group": "P2_1/c", "property": "orbital make-up of the electronic states", "method": {"name": "r²SCAN, with Löwdin's projections of the states", "program": "our DFT code", "known_error": "In our tests on 61 crystals, our DFT code and VASP agreed within 0.05 eV on a centre and 1 point on a share nine times in ten, but another choice of orbitals often changes a share by 10 to 60% of itself, and typically moves a centre by 0.1 eV, or by 0.3 for an early metal's d and 0.7 for a metal's p."}, "notes": ["Our DFT code projects the states on free atoms' orbitals, made orthogonal by Löwdin's method, and our own script averages over energy, so counts and shares are approximate.", "A shell's centre is the mean energy of the middle 80% of its filled states, over all its element's atoms, and its marks are the means around their 10% and 90% points. Its count includes its share of the bonds, so a formally empty shell has one too.", "What a shell has below the lowest energy that is counted, as in the 2s bands of N, O and F, is left out, so its count can be short.", "In our tests against measurement (in arXiv:1505.05245 and arXiv:2007.11150), r²SCAN put the d states of Zn and Cd 1.6 to 3.2 eV too high.", "Energies are from the valence-band top, and states are counted down to −12 eV, or −17 for Zn 3d. A shell may have gaps between its marks, so its centre is a mean and needn't be a level. Weight in a distant band can pull a mark far out, and the centre too.", "The shares of the highest filled and the lowest empty state are means over any states that are degenerate with them. Those within 0.3 eV can differ, since a flatter band nearby can outweigh that state.", "The empty d shell of Ca is projected on for the shares, and not for the counts.", "The d shell of Ca is wide enough to take in part of the neighbours' states, so its weight in the filled states can be too high.", "The remaining notes are on the crystal's structure and ground state.", "The gap in r²SCAN is typically 20 to 30% too narrow, by our tests."], "caution": "Some of these results are doubtful; see the notes after them.", "structure": {"cell": {"a": 5.189, "b": 8.06, "c": 13.542, "beta": 111.46}, "sites": [["Ca", "4e", 0.0163, 0.1824, 0.2261], ["Zn", "4e", 0.2752, 0.6445, 0.6022], ["P", "4e", 0.3329, 0.208, 0.0222], ["P", "4e", 0.4264, 0.0238, 0.6698], ["O", "4e", 0.1138, 0.1942, 0.9112], ["O", "4e", 0.1979, 0.0417, 0.7136], ["O", "4e", 0.2518, 0.106, 0.102], ["O", "4e", 0.3105, 0.6174, 0.7657], ["O", "4e", 0.3155, 0.1009, 0.5524], ["O", "4e", 0.3707, 0.6705, 0.468], ["O", "4e", 0.4971, 0.1544, 0.3425]], "relaxed_in": "r²SCAN", "starting_structure": "a guess, made by putting other elements into another crystal's structure, and relaxing or resizing it with learned potentials"}, "values": {"filled_shells": {"Zn 3d": {"electrons_per_atom": 10.0, "centre_eV": -3.83, "lower_mark_eV": -5.3, "upper_mark_eV": -1.8}, "P 3p": {"electrons_per_atom": 1.1, "centre_eV": -5.25, "lower_mark_eV": -8.5, "upper_mark_eV": -2.4}, "O 2p": {"electrons_per_atom": 5.1, "centre_eV": -2.87, "lower_mark_eV": -6.5, "upper_mark_eV": -0.6}}, "shares_within_0.3_eV_of_the_valence_band_top_percent": {"O 2p": 86, "Zn 3d": 11, "Ca 3d": 1, "the rest": 2}, "shares_within_0.3_eV_of_the_conduction_band_bottom_percent": {"O 2p": 6, "Ca 3d": 2, "P 3p": 1, "the rest": 92}, "shares_of_the_highest_filled_state_percent": {"O 2p": 86, "Zn 3d": 11, "Ca 3d": 1, "the rest": 2}, "shares_of_the_lowest_empty_state_percent": {"O 2p": 4, "Ca 3d": 2, "P 3p": 1, "the rest": 94}}, "ground_state": {"method": "r²SCAN", "program": "our DFT code", "energy_above_hull_meV_per_atom": 0, "magnetic_order": "none"}, "notes_on_the_results": {"notes": ["The rest of the states lies in shells that aren't named, such as most elements' outer s, or in no orbital, as between the atoms. At the conduction-band bottom it is so large that the named shells are a poor description. Most metals' empty p shells aren't projected on, so their neighbours' counts and shares take in part of that weight."]}, "run_times": {"this_property": ["Our DFT code, r²SCAN single point with density of states, 2 runs (44 atoms, 45 k-points, 385-point k-mesh for the density of states): 88 s to 1.8 min each on 16 vCPUs (AMD EPYC).", "Of these, the runs added for the analysis of the shells (methods run: r²SCAN) used 29 vCPU-minutes.", "Of these, the runs added for the analysis of the band edges (methods run: r²SCAN) used 23 vCPU-minutes.", "A calculation may also rest on runs that weren't added for it."]}}